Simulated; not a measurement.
{"formula": "Al2GeSe", "space_group": "I-42d", "property": "band gap", "method": {"name": "HSE06, without phonons or spin–orbit coupling, but for the values that name the coupling", "program": "dft", "known_error": "In our tests on 150 semiconductors to which it gave 1 to 4 eV, HSE06 missed the measured gap by 0.3 eV on average, and was up to about 1 eV too narrow in ionic ones."}, "notes": ["HSE06's band edges were sought on its k-mesh, at points where the ground state's bands lie at or near their edges, and where its own levels pointed to a narrower gap. So a place that symmetry doesn't fix is usually taken from those bands, and is only rough.", "Coordinates of k are in the reciprocal axes of the conventional cell."], "values": {"band_gap_eV": 1.81, "gap_type": "indirect", "valence_top_at": "near k = (0.29, 0.29, 0)", "conduction_bottom_at": "near k = (0, 0, 0.94)", "least_direct_gap_eV": 2.0, "least_direct_gap_at": "Γ", "band_gap_with_spin_orbit_eV": 1.8}, "structure": {"cell": {"a": 5.723, "c": 11.576}, "sites": [["Al", "8d", 0.2316, 0.25, 0.125], ["Ge", "4a", 0, 0, 0], ["Se", "4b", 0, 0, 0.5]], "relaxed_in": "r²SCAN", "starting_structure": "a calculated one from the Alexandria database"}, "ground_state": {"method": "r²SCAN", "program": "dft", "energy_above_hull_meV_per_atom": 13, "band_gap_eV": 1.54, "magnetic_order": "none"}, "notes_on_the_results": {"notes": ["The gap with spin–orbit coupling is HSE06's, less the 0.01 eV that the coupling takes from the gap in r²SCAN on this structure."]}, "run_times": {"this_property": ["HSE06 single point with band energies (8 atoms, 75 k-points, bands at 6 k-points): 92 s on 16 vCPUs (Intel Xeon).", "r²SCAN+SOC single point with band energies (8 atoms, 75 k-points, with a search for the band edges): 36 s on 16 vCPUs (AMD EPYC).", "Together these used 34 vCPU-minutes.", "Of these, the runs added for a study of the band edges with spin–orbit coupling used 9.6 vCPU-minutes."]}}